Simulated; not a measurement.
{"formula": "ZrTiN2", "space_group": "P4/mmm", "property": "dilute substitutional solute", "of": {"solute": "Au"}, "method": {"name": "r²SCAN supercell, relaxed in a fixed cell and corrected for its strain", "program": "dft", "known_error": "In pure non-magnetic metals, plain r²SCAN missed 22 measured heats of solution by 0.13 eV on average and up to 0.5, 32 changes of volume by 0.6 Å³ and up to 3.8, with transition metals' the worst, and 18 bindings with a vacancy by 0.07 eV and up to 0.2, and all three heats at saturation were 0.3 to 0.7 eV too high; no compound was checked."}, "notes": ["One atom of Au took the place of one of Ti or N or Zr in a supercell of 68 atoms that repeats every 9.4 Å, and the atoms were relaxed in the fixed cell. Each of four unlike sites was calculated.", "No site between the atoms was calculated. Each relaxation kept its starting symmetry, so a lower form with less would have been missed. Zero-point motion and the entropy of vibrations are left out.", "An element's sites are numbered in the order in which the structure lists them."], "caution": "Some of these results are doubtful; see the notes after them.", "values": {"replaces": "Ti", "heat_of_solution_from_its_element_eV": 2.97, "chemical_potential_of_the_replaced_atom_for_that_heat_from_its_element_eV": -2.86, "heat_of_solution_at_saturation_eV": 2.97, "change_of_volume_Å3_per_solute_atom": 6.7}, "structure": {"cell": {"a": 3.141, "c": 4.427}, "sites": [["Zr", "1a", 0, 0, 0], ["Ti", "1d", 0.5, 0.5, 0.5], ["N", "1b", 0, 0, 0.5], ["N", "1c", 0.5, 0.5, 0]], "relaxed_in": "r²SCAN", "starting_structure": "an ordered model of a disordered alloy, made by putting other elements into a structure from the Materials Project or the Crystallography Open Database and relaxing it with the learned potential PET-OMat"}, "ground_state": {"method": "r²SCAN", "program": "dft", "energy_above_hull_meV_per_atom": 87, "magnetic_order": "none"}, "notes_on_the_results": {"notes": ["Its heat of solution on Ti is 2.97 eV, counted from fcc Au (space group Fm-3m). That is for the growth of the host that favours the solute most, with a chemical potential, counted from the element at 0 K, of −2.86 eV for Ti, in equilibrium with N₂ gas at 1000 K and 1 bar and solid ZrN from our own calculations. It would be 3.23 eV on N1, 4.78 eV on Zr and 5.74 eV on N2, in the growth that favours each. So those differences aren't site preferences. In a growth in which the host is poorest in Ti, the Au prefers the site of Ti to that of Zr by 1.81 eV. In a growth in which the host is poorest in N, the Au prefers the site of N1 to that of Ti by 1.62 eV. In a growth in which the host is poorest in Zr, the Au prefers the site of Ti to that of Zr by 1.81 eV. None of the compounds of Au that were calculated would form first in that growth, so the heat at saturation is the same. The higher that is, the less dissolves. The host lies 87 meV per atom above its competing phases, which set the chemical potentials. Its own atoms' are on average that much higher, and one element's may be several times that, which would shift the heats.", "Relaxing moves the nearest atoms: 6 N by 0.23 Å outwards on average. By the cell's stress and the host's bulk modulus, each atom of Au would swell the crystal by 6.7 Å³, or 62% of a mean atom's volume. For the fixed cell's strain, 0.03 eV has been taken off its energy there. For so large a misfit, larger cells changed the heats by up to 0.2 eV in our tests. No moment was put on the solute.", "The remaining notes are on the crystal's structure and ground state.", "Another structure of this formula, one from the Materials Project in space group R-3m, lies 27 meV per atom below the crystal."]}, "run_times": {"this_property": ["Choice of a supercell: 3 s on 16 vCPUs (AMD EPYC).", "r²SCAN single point, 11 runs: from 17 s (4 atoms, 3,570 k-points) to 3.7 min (68 atoms, 210 k-points) on 16 vCPUs (AMD EPYC), summing to 17 min.", "r²SCAN relaxation in a fixed cell, 8 runs (68 atoms, 3×3×3 k-mesh): from 40 s to 90 s (both of those: 5 steps) on 16 vCPUs, summing to 7.9 min.", "Together these used 6.7 vCPU-hours.", "Its runs, timed or not, include those on the perfect crystal, but not any shared ones behind its elements' energies and its competing phases."]}}